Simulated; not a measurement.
{"formula": "Ag2FeGaO4", "space_group": "P-3m1", "property": "magnetic ordering temperature, exchange couplings and magnons", "method": {"name": "r²SCAN+U (U = 2.5 eV on Fe) fit to collinear orders' energies, with a classical Monte Carlo", "program": "The DFT code and UppASD 6.0.2", "known_error": "On oxides and fluorides with a U it was mostly too low, and came within a quarter of the measured ordering temperature for 7 of 9 in our first test but only 1 of 11 in a second, where it gave 0.1 to 2 times the measured one, and it was far too high for a ferromagnetic iodide."}, "notes": ["These values belong to the calculated collinear order, which may well not be the real one, and another order would have others.", "The couplings are from the energies of collinear orders, with the relaxed crystal held. 14 runs were made, in cells of up to 32 atoms. The k-meshes have 24 to 64 points.", "The model leaves out anisotropy, which can hold a collinear order against a small gain.", "The Curie–Weiss temperature is much rougher than an ordering temperature, and can have the wrong sign where couplings compete.", "A coupling's neighbours are the number of such pairs that an atom of its first site has, on average.", "With the same couplings, quantum spins S would have mean-field and Curie–Weiss temperatures (S + 1)/S times as large as these classical ones.", "With a U the couplings and magnons may still be too strong. Classical spins order too low, which can hide that in the temperature.", "The remaining notes are on the crystal's structure and ground state.", "In our tests on oxides, the gap in r²SCAN with a U missed measured ones by 0.5 eV on average, and was about as often too wide as too narrow.", "r²SCAN+U can choose the wrong magnetic order, or give one to a crystal that really has none."], "caution": "Some of these results are doubtful; see the notes after them.", "structure": {"cell": {"a": 3.012, "c": 12.442}, "sites": [["Ag", "2d", "1/3", "2/3", 0.2512], ["Fe", "1a", 0, 0, 0], ["Ga", "1b", 0, 0, 0.5], ["O", "2d", "1/3", "2/3", 0.0834], ["O", "2d", "1/3", "2/3", 0.4201]], "relaxed_in": "r²SCAN+U (U = 2.5 eV on Fe)", "starting_structure": "a calculated one from the Open Quantum Materials Database"}, "values": {"neel_temperature_K": null, "mean_field_temperature_K": null, "curie_weiss_temperature_K": -24, "model_keeps_the_order": false, "magnon_bandwidth_meV": null, "mean_spins_with_what_they_induce_μB": {"Fe": 5.0}, "chief_couplings": [{"pair": "Fe–Fe", "distance_Å": 3.01, "neighbours": 6, "spins": "33% opposed", "J_meV": 2.0}, {"pair": "Fe–Fe", "distance_Å": 5.22, "neighbours": 6, "spins": "67% opposed", "J_meV": -0.93}, {"pair": "Fe–Fe", "distance_Å": 6.02, "neighbours": 6, "spins": "67% opposed", "J_meV": -2.09}]}, "ground_state": {"method": "r²SCAN+U", "program": "dft", "energy_above_hull_meV_per_atom": 2, "magnetic_order": "antiferromagnetic"}, "notes_on_the_results": {"notes": ["They are fitted to E = −Σ J e·e over pairs of unit vectors, so a positive J favours parallel spins. There are 4 couplings, out to 12.4 Å, which take in those of longer bonds. Of the couplings, 1 is too small to tell from none, and taken as none. The fit misses the energies by 0.01 meV per spin, where those energies span 12 meV per spin.", "All of one atom's couplings add up to: Fe +10.0 meV. In such a sum each counts as positive where it favours this order. In the model, parallel spins lie 8.1 meV per spin above this order, with the structure held.", "Cooled in UppASD, the model ends in a spiral or canted state, 0.59 meV per spin below this order. That gain is 10.5% of the cooled state's energy. In that state the Fe–Fe pairs at 6.02 Å that are parallel in this order have a mean cosine of −0.90, and the Fe–Fe pairs at 6.02 Å that are opposed in this order have a mean cosine of −0.22.", "In a classical Monte Carlo (UppASD) the cooled state orders at 14 K, against 43 K in mean field. Since that state isn't the collinear order that was calculated, neither of its temperatures is given as a value. In one direction its order has next to no stiffness, since its layers or chains are hardly coupled or since couplings cancel, and a lone layer or chain of such spins never quite orders. So the Monte Carlo's figure is only an estimate: the temperature at which the order spreads across the finite sample that was simulated, or across one of its layers. Whether and where the real crystal orders would depend on its anisotropy and on quantum fluctuations, which are left out."]}, "run_times": {"this_property": ["r²SCAN+U single point, 8 runs (32 atoms, spin-polarised): from 11 s (25 k-points) to 21 s (28 k-points) on 16 vCPUs (AMD EPYC), summing to 2.0 min.", "r²SCAN+U single point, 6 runs (16 atoms, spin-polarised): from 12 s (64 k-points) to 23 s (48 k-points) on 4 vCPUs (AMD EPYC), summing to 1.9 min.", "UppASD, classical Heisenberg Monte Carlo temperature scan with the model's ground state (4 spins and 36 couplings per cell, supercells of some thousands of spins): 18 s on 16 vCPUs (Intel Xeon).", "Together these used 44 vCPU-minutes."]}}